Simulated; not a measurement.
{"series": "Core levels after a step on several surfaces: B₂H₆ binds at X–H and loses H as H₂", "what_changes": "the surface", "about": "These values are gathered from the members' own records, and the series may have further members that aren't given here. A pair of members is compared in the methods that have both. The methods disagree on it if two put it in opposite orders, each by more than any stated margin, and it's otherwise too close to tell if one is within that margin. Signs are counted likewise. A percentage is null where the mean size is within the margin. Agreement between methods doesn't show that they're right.", "quantities": [{"quantity": "B 1s binding energy from the clean face's vacuum level, in eV", "methods_and_checks": ["Plane-wave PAW DFT in VASP 6.6.1, as the difference of total energies with and without a core hole, corrected on a surface for the hole's periodic images. Each functional takes the same structure, which r²SCAN+rVV10 in our DFT code relaxed, mostly from a learned potential's proposal. Each element's binding energies are tied to one measured line, so the functionals' agreement on their size shows little, and it's their changes between members that test them. The runs have a frozen core, and on our test molecules r²SCAN's 2p shifts of Al, Si, P and S were on average 6 to 7% larger than all-electron PySCF's, by up to 0.6 eV, and some metals' were off by as large a share or more. A small shift whose initial- and final-state parts nearly cancel can be off by a larger one. A member with unlike atoms of an element gives the sort that its note names. Unless the quantity names an element, that atom can be of another element from one member to the next, as the one that binds comes first. Outside metals each face has its own zero, its vacuum level, so a change of binding energy between faces includes that of their potentials, and spectra wouldn't show it as it stands. Members can differ in their site and coverage, and their own records have the known errors."], "members": [{"member": "Si(100)-(2×1), with one H on each dimer atom", "note": "1s of B in B2H5, bonded to 3 H and B, and to Si of the surface; its own record has a doubt; its sort is unchecked against measurements. Its energy was slow to settle, probably as electrons drifted into a level that the hole pulls down, so every functional's value may include some or all of that transfer.", "r²SCAN": 194.57, "HSE06": 194.51, "PBEsol": 194.75}, {"member": "hydroxylated α-Al₂O₃(0001), with 15.3 bridging OH per nm²", "note": "1s of B in B2H5, bonded to 3 H and B, and to O of the surface; its own record has a doubt; its sort is unchecked against measurements", "r²SCAN": 195.86, "HSE06": 195.78, "PBEsol": 195.9}, {"member": "α-cristobalite SiO₂(101) with 4.9 single silanols per nm²", "note": "1s of B in B2H5, bonded to 3 H and B, and to O of the surface; its own record has a doubt; its sort is unchecked against measurements", "r²SCAN": 197.64, "HSE06": 197.55, "PBEsol": 197.68}, {"member": "β-Si₃N₄(0001) with 6.0 NH₂ and 6.0 NH per nm²", "note": "1s of B in B2H5, bonded to 3 H and B, and to N of the surface; its own record has a doubt; its sort is unchecked against measurements", "r²SCAN": 193.67, "HSE06": 193.5, "PBEsol": 193.83}], "agreement": {"margin": 0.1, "all methods": {"on_each_member's_sign": {"agree": 4, "disagree": 0}, "on_each_pair's_order": {"agree": 6, "disagree": 0}}, "HSE06 against r²SCAN": {"on_each_member's_sign": {"agree": 4, "disagree": 0}, "on_each_pair's_order": {"agree": 6, "disagree": 0}, "mean_difference": -0.1, "mean_absolute_difference_as_percent_of_the_mean_size": 0.1, "mean_absolute_difference_in_changes_between_members_as_percent_of_their_mean_size": 2.6}, "PBEsol against r²SCAN": {"on_each_member's_sign": {"agree": 4, "disagree": 0}, "on_each_pair's_order": {"agree": 6, "disagree": 0}, "mean_difference": 0.105, "mean_absolute_difference_as_percent_of_the_mean_size": 0.1, "mean_absolute_difference_in_changes_between_members_as_percent_of_their_mean_size": 4.1}}}, {"quantity": "shift from the substrate's own line, of a surface atom that the species has changed, in eV", "methods_and_checks": ["Plane-wave PAW DFT in VASP 6.6.1, as the difference of total energies with and without a core hole, corrected on a surface for the hole's periodic images. Each functional takes the same structure, which r²SCAN+rVV10 in our DFT code relaxed, mostly from a learned potential's proposal. Each element's binding energies are tied to one measured line, so the functionals' agreement on their size shows little, and it's their changes between members that test them. The runs have a frozen core, and on our test molecules r²SCAN's 2p shifts of Al, Si, P and S were on average 6 to 7% larger than all-electron PySCF's, by up to 0.6 eV, and some metals' were off by as large a share or more. A small shift whose initial- and final-state parts nearly cancel can be off by a larger one. A member with unlike atoms of an element gives the sort that its note names. Unless the quantity names an element, that atom can be of another element from one member to the next, as the one that binds comes first. Outside metals each face has its own zero, its vacuum level, so a change of binding energy between faces includes that of their potentials, and spectra wouldn't show it as it stands. Members can differ in their site and coverage, and their own records have the known errors."], "members": [{"member": "Si(100)-(2×1), with one H on each dimer atom", "note": "2p3/2 of surface Si bonded to 3 Si, and to B of the species; its own record has a doubt; its sort is unchecked against measurements", "r²SCAN": 0.02, "HSE06": 0.03, "PBEsol": 0.02}, {"member": "hydroxylated α-Al₂O₃(0001), with 15.3 bridging OH per nm²", "note": "1s of surface O bonded to 2 Al, and to B of the species; its own record has a doubt; its sort is unchecked against measurements", "r²SCAN": 1.35, "HSE06": 1.34, "PBEsol": 1.33}, {"member": "α-cristobalite SiO₂(101) with 4.9 single silanols per nm²", "note": "1s of surface O bonded to Si, and to B of the species; its own record has a doubt; its sort is unchecked against measurements", "r²SCAN": 0.17, "HSE06": 0.15, "PBEsol": 0.21}, {"member": "β-Si₃N₄(0001) with 6.0 NH₂ and 6.0 NH per nm²", "note": "1s of surface N bonded to H and Si, and to 2 B of the species; its own record has a doubt; its sort is unchecked against measurements", "r²SCAN": 2.25, "HSE06": 2.27, "PBEsol": 2.19}], "agreement": {"margin": 0.1, "all methods": {"on_each_member's_sign": {"agree": 3, "disagree": 0, "too_close_to_tell": 1}, "on_each_pair's_order": {"agree": 6, "disagree": 0}}, "HSE06 against r²SCAN": {"on_each_member's_sign": {"agree": 3, "disagree": 0, "too_close_to_tell": 1}, "on_each_pair's_order": {"agree": 6, "disagree": 0}, "mean_difference": 0.0, "mean_absolute_difference_as_percent_of_the_mean_size": 1.6, "mean_absolute_difference_in_changes_between_members_as_percent_of_their_mean_size": 1.8}, "PBEsol against r²SCAN": {"on_each_member's_sign": {"agree": 3, "disagree": 0, "too_close_to_tell": 1}, "on_each_pair's_order": {"agree": 6, "disagree": 0}, "mean_difference": -0.01, "mean_absolute_difference_as_percent_of_the_mean_size": 3.2, "mean_absolute_difference_in_changes_between_members_as_percent_of_their_mean_size": 4.1}}}]}